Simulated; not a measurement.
{"formula": "AuGe2Te2", "space_group": "C2/c", "property": "band gap", "method": {"name": "HSE06, without phonons or spin–orbit coupling, but for the values that name the coupling", "program": "dft", "known_error": "In our tests HSE06 closed several narrow gaps, of up to 0.3 eV, and an optical one of 0.75 eV. A zero can also be false where the real crystal has a lower symmetry."}, "notes": ["The calculation keeps the crystal's symmetry, so it could miss a gap that needs orbitals or charges to order, or atoms to pair."], "structure": {"cell": {"a": 11.929, "b": 5.95, "c": 7.762, "beta": 111.28}, "sites": [["Au", "4e", 0, 0.1795, 0.25], ["Ge", "8f", 0.1096, 0.105, 0.6127], ["Te", "8f", 0.1653, 0.4613, 0.8438]], "relaxed_in": "r²SCAN+rVV10", "starting_structure": "a calculated one from the Alexandria database"}, "values": {"band_gap_eV": 0.0, "band_gap_with_spin_orbit_eV": 0.0}, "ground_state": {"method": "r²SCAN+rVV10", "program": "dft", "energy_above_hull_meV_per_atom": 111, "band_gap_eV": 0.0, "band_gap_with_spin_orbit_eV": 0.0, "magnetic_order": "none"}, "notes_on_the_results": {"notes": ["When HSE06 is made self-consistent with spin–orbit coupling, there is still no gap."]}, "run_times": {"this_property": ["HSE06 single point with band energies (10 atoms, 60 k-points, bands at 8 k-points): 34 s on 16 vCPUs (AMD EPYC).", "r²SCAN+SOC single point with band energies (10 atoms, 120 k-points, with a search for the band edges over many further k-points): 32 s on 16 vCPUs (AMD EPYC).", "HSE06+SOC single point with band energies (10 atoms, 60 k-points, bands at 3 k-points): 2.8 min on 32 vCPUs (AMD EPYC).", "r²SCAN single point (10 atoms, 36 k-points): 10 s on 4 vCPUs (AMD EPYC).", "r²SCAN single point (10 atoms, 400 k-points): 12 s on 16 vCPUs (AMD EPYC).", "r²SCAN single point with band energies (10 atoms, 200 k-points, bands at 283 k-points): 28 s on 16 vCPUs (AMD EPYC).", "Together these used 2.0 vCPU-hours."]}}